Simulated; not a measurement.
{"formula": "Hf2MoNi", "space_group": "Fm-3m", "property": "Bader charges", "method": {"name": "r²SCAN, with Bader's analysis of the density", "program": "our DFT code", "known_error": "In our tests on over 100 crystals, our DFT code's and VASP's mean charges of an element differed by 0.01 e in the median, and by about 0.3 e at most, in perchlorates, where our DFT code's match a calculation with all the electrons."}, "notes": ["A Bader charge is not an oxidation state: in a salt it's usually smaller, and in an alloy it also counts how the atoms share the space.", "Our own script averages the atoms' charges, and gives any maximum of the density on a bond between two like atoms of a non-metal or metalloid to those atoms.", "Electrons between the atoms, as in an electride, count as an atom's unless the density has a maximum there.", "The values leave out spin–orbit coupling."], "values": {"mean_charges_e": {"Hf": 1.23, "Mo": -1.3, "Ni": -1.16}, "mean_basin_volumes_Å3": {"Hf": 14.4, "Mo": 21.6, "Ni": 17.0}}, "structure": {"cell": {"a": 6.463}, "sites": [["Hf", "8c", 0.25, 0.25, 0.25], ["Mo", "4a", 0, 0, 0], ["Ni", "4b", 0.5, 0.5, 0.5]], "relaxed_in": "r²SCAN", "starting_structure": "a calculated one from the Alexandria database"}, "ground_state": {"method": "r²SCAN", "program": "our DFT code", "energy_above_hull_meV_per_atom": 92, "magnetic_order": "none"}, "run_times": {"this_property": ["Our DFT code, r²SCAN single point with Bader charges (4 atoms, 15×15×15 k-mesh): 20 s on 4 vCPUs (Intel Xeon)."]}}